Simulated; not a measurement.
{"material": "La3AlC", "space_group": "Pm-3m (221)", "method": "Plane-wave PAW DFT in our DFT code, on a perfect, fully ordered crystal, which may really be disordered, or stable only at another pressure or temperature. The main method, r²SCAN, relaxed it at 0 K within its space group, and searched its primitive cell for a lower electronic or magnetic state. Its Fermi surface is in r²SCAN, PBEsol, LAK (the meta-GGA of Lebeda, Aschebrock and Kümmel), HSE06 and r²SCAN with spin–orbit coupling, all from that structure and any moments, with no further search. Spin–orbit coupling is left out unless it's named. The interpolated bands were cut into sheets at a row of energies, for a thermal mean at 295 K, and Chambers's formula was summed over the electrons' semiclassical orbits on them, without magnetic breakdown. Except in any section on phonons, the scattering isn't calculated. Every state is assumed to have either the same mean free path λ or the same relaxation time, whose size then cancels from the weak-field Hall coefficient. In LAK, HSE06 and r²SCAN with spin–orbit coupling the sheets are the program's coarser ones, since the run with the usual ones failed. The Hall tensors for assumed scattering in r²SCAN, PBEsol, LAK, HSE06 and r²SCAN with spin–orbit coupling, at 295 K, and any bands' parts of them, come instead from further runs, in which our own code summed the weak-field limit of Chambers's formula over the sheets' triangles, with no orbits. Those sheets were cut at the usual accuracy. In r²SCAN and HSE06 that sum took a denser row of energies, since its terms change sharply with energy.", "definitions": "The Hall tensor R is that of E = (R B) × J, and is negative for electrons. Its mean is a third of its trace. The Hall density is 1/|eR|, from that mean, and counts the carriers only for a single round pocket. ρλ is the resistivity times an equal path, and its mean is that of the mean conductivity. The Hall mobility is the size of the mean R over the mean resistivity, so in an anisotropic metal it mixes directions. It's left out where the anisotropy is extreme, or puts it above the mobility for every choice of axes. The ballistic conductance is per area of the named plane. x lies along a, y in the plane of a and b, and z at right angles to both.", "tests": "Our tests, as shares of a Hall tensor's largest component (or of 0.5e-10 m³/C, if that is more), for assumed scattering: in the main method, finer meshes and sheets moved about 4,000 metals' tensors at 0 K by a median 0.3%, about one in 100 by over 10%, and the worst by 56%. Our own sum over the triangles stands in for the orbits where the usual sheets failed, where ρλ differs over tenfold between directions, or where the tensors at 0 and 295 K lie very far apart. In PBEsol, VASP with BoltzTraP2 repeated 131 cells of up to 8 atoms within a median 2.5% for equal paths and 5% for equal times, though a tenth were over about 20% off, and the worst 73%. The finer settings moved the mean transverse magnetoresistance at 100 T nm by a median 0.3% of itself and up to 20%, where it's over 0.001%. HSE06's k-mesh is twice as coarse as the others', and neither it nor the phonons' meshes were tested.", "lab_check": "Our Hall coefficients missed their lab check, which was fixed beforehand for equal paths. In 15 nonmagnetic compounds at room temperature, two of them silicides and none an aluminide, the main method's differed from the measured ones by a median 59%, with one sign wrong, and 5 of 14 elements' signs were wrong too. For equal times the compounds' differed by 57%, with no sign wrong. With the phonons' own scattering they differed by 39%, with no sign wrong, in the 14 that gave a value. Most of the measurements are of films or were read off figures, and three doubtful ones were left out. Other studies of three of our worst misses, which we looked for only afterwards, differ from those used by up to tenfold and lie nearer to ours, so these figures may overstate our errors up to twofold.", "series": ["Crystals in Pm-3m with 1 Al, 1 C and 3 X in the primitive cell: Hall coefficients", "Crystals in Pm-3m with 1 C, 3 La and 1 X in the primitive cell: Hall coefficients"], "doubts": ["Some of these results are doubtful; see the notes after them."], "with_the_phonons'_scattering": "Its phonons weren't calculated, so its stability is unchecked too.", "Hall_coefficient_at_295_K_for_assumed_scattering_1e-10_m3_C": {"r²SCAN": {"equal_mean_free_paths": 1.2, "equal_relaxation_times": 9.49}, "PBEsol": {"equal_mean_free_paths": 1.15, "equal_relaxation_times": 5.59}, "LAK": {"equal_mean_free_paths": 3.66, "equal_relaxation_times": 14.7}, "HSE06": {"equal_mean_free_paths": 3.09, "equal_relaxation_times": 11.0}, "r²SCAN with spin–orbit coupling": {"equal_mean_free_paths": 6.01, "equal_relaxation_times": 10.2}}, "its_mean_for_equal_paths": {"sign": "All 5 methods with a value have it positive, though they share that assumption.", "range_across_methods_1e-10_m3_C": 4.86, "as_percent_of_their_mean_size": 160.0}, "from_that_mean": {"r²SCAN": {"sign": "as of holes", "Hall_density_1e22_per_cm3": 5.21, "Hall_density_per_atom": 1.48, "Hall_mobility_for_each_nm_of_path_cm2_V_s": 0.375}, "PBEsol": {"sign": "as of holes", "Hall_density_1e22_per_cm3": 5.43, "Hall_density_per_atom": 1.54, "Hall_mobility_for_each_nm_of_path_cm2_V_s": 0.506}, "LAK": {"sign": "as of holes", "Hall_density_1e22_per_cm3": 1.7, "Hall_density_per_atom": 0.485, "Hall_mobility_for_each_nm_of_path_cm2_V_s": 0.816}, "HSE06": {"sign": "as of holes", "Hall_density_1e22_per_cm3": 2.02, "Hall_density_per_atom": 0.575, "Hall_mobility_for_each_nm_of_path_cm2_V_s": 0.748}, "r²SCAN with spin–orbit coupling": {"sign": "as of holes", "Hall_density_1e22_per_cm3": 1.04, "Hall_density_per_atom": 0.296, "Hall_mobility_for_each_nm_of_path_cm2_V_s": 1.63}}, "by_band_in_r²SCAN_for_equal_paths": {"about": "The bands near the Fermi level, upwards in energy, but for those with next to no part. Two that a screw axis sticks together on a face of the zone count as one.", "bands": [{"percent_of_the_conductivity": 3.6, "part_of_the_mean_Hall_coefficient_1e-10_m3_C": 1.51}, {"percent_of_the_conductivity": 6.8, "part_of_the_mean_Hall_coefficient_1e-10_m3_C": 2.54}, {"percent_of_the_conductivity": 31.8, "part_of_the_mean_Hall_coefficient_1e-10_m3_C": 9.94}, {"percent_of_the_conductivity": 46.5, "part_of_the_mean_Hall_coefficient_1e-10_m3_C": -4.31}, {"percent_of_the_conductivity": 11.3, "part_of_the_mean_Hall_coefficient_1e-10_m3_C": -8.48}]}, "magnetoresistance": {"about": "The rise of the resistivity in a field, in % and to no finer than 0.001, for equal paths. It depends only on the field times the path. A mean is over fields and currents along x, y and z. These values have no lab check.", "transverse_mean": {"r²SCAN": {"100 T nm": 4.9, "1000 T nm": 92.0}, "PBEsol": {"100 T nm": 3.5, "1000 T nm": 71.0}, "LAK": {"100 T nm": 6.8, "1000 T nm": 120.0}, "HSE06": {"100 T nm": 5.6, "1000 T nm": 110.0}, "r²SCAN with spin–orbit coupling": {"100 T nm": 3.4, "1000 T nm": 79.0}}, "longitudinal_mean": {"r²SCAN": {"100 T nm": 2.6, "1000 T nm": 22.0}, "PBEsol": {"100 T nm": 1.6, "1000 T nm": 18.0}, "LAK": {"100 T nm": 3.8, "1000 T nm": 28.0}, "HSE06": {"100 T nm": 3.0, "1000 T nm": 23.0}, "r²SCAN with spin–orbit coupling": {"100 T nm": 1.6, "1000 T nm": 18.0}}}, "Fermi_surface": {"r²SCAN": {"rho_lambda_1e-16_ohm_m2": 31.9, "mean_speed_1e5_m_s": 3.29, "ballistic_conductance_1e15_S_m2": {"(001)": 0.236, "(110)": 0.233, "(111)": 0.237}}, "PBEsol": {"rho_lambda_1e-16_ohm_m2": 22.7, "mean_speed_1e5_m_s": 3.48, "ballistic_conductance_1e15_S_m2": {"(001)": 0.327, "(110)": 0.328, "(111)": 0.336}}, "LAK": {"rho_lambda_1e-16_ohm_m2": 44.9, "mean_speed_1e5_m_s": 2.93, "ballistic_conductance_1e15_S_m2": {"(001)": 0.169, "(110)": 0.165, "(111)": 0.168}}, "HSE06": {"rho_lambda_1e-16_ohm_m2": 41.3, "mean_speed_1e5_m_s": 3.37, "ballistic_conductance_1e15_S_m2": {"(001)": 0.184, "(110)": 0.179, "(111)": 0.182}}, "r²SCAN with spin–orbit coupling": {"rho_lambda_1e-16_ohm_m2": 36.9, "mean_speed_1e5_m_s": 3.14, "ballistic_conductance_1e15_S_m2": {"(001)": 0.205, "(110)": 0.201, "(111)": 0.204}}}, "at_0_K": {"Hall_coefficient_1e-10_m3_C": {"r²SCAN": {"equal_mean_free_paths": -2.77, "equal_relaxation_times": 7.33}, "LAK": {"equal_mean_free_paths": -1.59, "equal_relaxation_times": 8.59}, "HSE06": {"equal_mean_free_paths": -1.49, "equal_relaxation_times": 8.72}}, "largest_change_of_a_component_with_finer_meshes_and_sheets_in_r²SCAN": {"equal_mean_free_paths": {"1e-10_m3_C": 0.033, "percent_of_the_largest_component": 1.2}, "equal_relaxation_times": {"1e-10_m3_C": 0.003, "percent_of_the_largest_component": 0.0}}}, "copper_calculated_likewise": {"Hall_coefficient_at_295_K_1e-10_m3_C": {"with_the_phonons'_scattering": {"r²SCAN": -0.399, "PBEsol": -0.389, "RPBE": -0.477}, "equal_mean_free_paths": {"r²SCAN": -0.357, "PBEsol": -0.358, "LAK": -0.35, "HSE06": -0.375}, "equal_relaxation_times": {"r²SCAN": -0.452, "PBEsol": -0.453, "LAK": -0.444, "HSE06": -0.472}}, "transverse_magnetoresistance_at_100_T_nm_percent": {"r²SCAN": 0.027, "PBEsol": 0.027, "LAK": 0.027, "HSE06": 0.028}}, "structure_in_r²SCAN": {"conventional_cell": {"lengths_A": [5.2203, 5.2203, 5.2203], "angles_deg": [90.0, 90.0, 90.0]}, "primitive_vectors_A": [[5.2203, 0.0, 0.0], [0.0, 5.2203, 0.0], [0.0, 0.0, 5.2203]], "fractional_sites": [["La", 0.0, 0.5, 0.5], ["La", 0.5, 0.0, 0.5], ["La", 0.5, 0.5, 0.0], ["Al", 0.0, 0.0, 0.0], ["C", 0.5, 0.5, 0.5]]}, "notes_on_the_results": {"doubts": ["In r²SCAN its bands' parts of the mean Hall coefficient for equal paths nearly cancel, so unequal scattering could change even its sign.", "In PBEsol and LAK the Hall tensor's terms change sharply with energy, which our row of energies may not resolve, so at 295 K it may be 10% off or more."]}, "run_times": ["r²SCAN relaxation of the crystal, with a search for lower electronic states, in our DFT code (5 atoms): 59 s on 32 vCPUs (AMD EPYC 9755).", "r²SCAN Fermi sheets at 295 K, with their orbits in a magnetic field, in our DFT code (5 atoms): 467 s on 16 vCPUs (Intel Xeon).", "r²SCAN Fermi sheets at 0 K, with their orbits in a magnetic field, in our DFT code, 2 runs (5 atoms): 19 to 25 s each on 16 vCPUs (AMD EPYC, Intel Xeon).", "PBEsol Fermi sheets at 295 K, with their orbits in a magnetic field, in our DFT code (5 atoms): 124 s on 16 vCPUs (AMD EPYC).", "LAK Fermi sheets at 295 K, with their orbits in a magnetic field, in our DFT code, in which at least one calculation stopped for want of memory: 76 s on 16 vCPUs (Intel Xeon).", "LAK Fermi sheets at 295 K, with their orbits in a magnetic field, in our DFT code (5 atoms): 24 s on 16 vCPUs (AMD EPYC).", "LAK Fermi sheets at 0 K, with their orbits in a magnetic field, in our DFT code (5 atoms): 38 s on 16 vCPUs (Intel Xeon).", "HSE06 Fermi sheets at 295 K, with their orbits in a magnetic field, in our DFT code, in which at least one calculation stopped for want of memory: 38 s on 16 vCPUs (AMD EPYC).", "HSE06 Fermi sheets at 295 K, with their orbits in a magnetic field, in our DFT code (5 atoms): 46 s on 16 vCPUs (AMD EPYC).", "HSE06 Fermi sheets at 0 K, with their orbits in a magnetic field, in our DFT code (5 atoms): 21 s on 16 vCPUs (AMD EPYC).", "r²SCAN with spin–orbit coupling Fermi sheets at 295 K, with their orbits in a magnetic field, in our DFT code, in which at least one calculation stopped for want of memory: 69 s on 16 vCPUs (Intel Xeon).", "r²SCAN with spin–orbit coupling Fermi sheets at 295 K, with their orbits in a magnetic field, in our DFT code (5 atoms): 38 s on 16 vCPUs (AMD EPYC).", "r²SCAN Fermi sheets at 295 K, for the sum over their triangles, in our DFT code, 2 runs (5 atoms): 180 to 333 s each on 16 vCPUs (AMD EPYC).", "PBEsol Fermi sheets at 295 K, for the sum over their triangles, in our DFT code (5 atoms): 92 s on 16 vCPUs (Intel Xeon).", "LAK Fermi sheets at 295 K, for the sum over their triangles, in our DFT code (5 atoms): 293 s on 16 vCPUs (Intel Xeon).", "HSE06 Fermi sheets at 295 K, for the sum over their triangles, in our DFT code, 2 runs (5 atoms): 212 to 296 s each on 16 vCPUs (AMD EPYC, Intel Xeon).", "r²SCAN with spin–orbit coupling Fermi sheets at 295 K, for the sum over their triangles, in our DFT code (5 atoms): 218 s on 16 vCPUs (AMD EPYC)."]}